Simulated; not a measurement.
{"formula": "Lu2CBr2", "space_group": "P-3m1", "property": "relaxed structure and formation energy", "method": {"name": "r²SCAN+rVV10", "program": "dft", "known_error": "On layered crystals in our tests, it missed measured formation enthalpies by 0.08 eV per atom and volumes by 1.9% on average. Its competing phases and elements may have used any of our builds. Put on one zero, their energies agreed within 0.13 meV per atom in nine of ten, but about one magnetic run in fifty ended in another state."}, "notes": ["The hull is built from a list of measured and predicted phases of these elements, in the same method. Most of those were relaxed by a learned potential and then loosely by DFT, which in a few left the potential's cell as it was.", "The formation energy is relative to hcp Lu (ferromagnetic in r²SCAN+rVV10, unlike the real metal; the moments lower that metal by about 25 meV per Lu atom), graphite and solid Br₂."], "caution": "Some of these results are doubtful; see the notes after them.", "values": {"formation_energy_eV_per_atom": -1.552, "energy_above_hull_meV_per_atom": 0, "cohesive_energy_eV_per_atom": 5.52, "band_gap_eV": 1.08, "gap_is_direct": false, "least_direct_gap_eV": 1.3, "density_g_per_cm3": 7.88, "volume_Å3_per_atom": 21.98, "magnetic_order": "none", "dimensions_of_bonding": 2, "is_polar": false, "nearest_neighbours_Å": {"Lu–C": 2.46, "Lu–Br": 2.83}, "neighbours": {"Lu": "3 C at 2.46 Å, 3 Br at 2.83 Å and 3 Lu at 3.31 Å [LuC₃Br₃ octahedron, angles 80 to 95°]", "C": "6 Lu at 2.46 Å", "Br": "3 Lu at 2.83 Å"}, "lowest_mixture_of_other_formulas": [{"formula": "Lu4C2Br3", "space_group": "Pnma", "share_of_atoms": 0.72, "formation_energy_eV_per_atom": -1.387, "structure_is_by_analogy": true}, {"formula": "LuBr3", "space_group": "C2/m", "share_of_atoms": 0.16, "formation_energy_eV_per_atom": -2.062, "structure_is_by_analogy": true}, {"formula": "LuCBr", "space_group": "C2/m", "share_of_atoms": 0.12, "formation_energy_eV_per_atom": -1.232, "structure_is_by_analogy": true}], "energy_above_that_mixture_meV_per_atom": -76}, "structure": {"cell": {"a": 3.638, "c": 9.592}, "sites": [["Lu", "2d", "1/3", "2/3", 0.1331], ["C", "1a", 0, 0, 0], ["Br", "2d", "1/3", "2/3", 0.6694]], "relaxed_in": "r²SCAN+rVV10", "before_relaxation": {"source": "a calculated one from the Alexandria database", "space_group": "P-3m1", "cell": {"a": 3.671, "c": 10.581}, "sites": [["Lu", "2d", "1/3", "2/3", 0.1212], ["C", "1a", 0, 0, 0], ["Br", "2d", "1/3", "2/3", 0.6982]]}}, "notes_on_the_results": {"notes": ["DFT reaches this structure both by itself and after a learned potential has taken the relaxation's first steps. No distortion of lower symmetry was looked for, except any that an order of spins or orbitals brings, so the crystal may be unstable against one.", "Through its 3 C and 3 Br, Lu shares edges with 9 Lu, and corners with 3 Lu (Lu–C–Lu 180°).", "The strongest bonds, judged by their lengths, form layers, and the shortest contact between those is Br–Br at 3.87 Å.", "Another structure of this formula, one built by analogy with a form of Lu₂CCl₂, in space group R-3m, is level with the crystal, and has nearly the same volume.", "No moments survive from a start with parallel spins.", "The band gap is indirect, from Γ to M. The least direct gap lies at M.", "At its size, the gap in r²SCAN+rVV10 is typically 20 to 40% too narrow, by our tests, and can be under half the real one."]}, "run_times": {"relaxation_and_ground_state": ["The learned potential PET-MAD, first guess at the structure, which DFT may not use (5 atoms): 10 s on 4 vCPUs (AMD EPYC).", "r²SCAN+rVV10 single point, 2 runs (5 atoms, spin-polarised): 7 s (72 k-points) and 9 s (144 k-points) on 4 vCPUs (Intel Xeon).", "r²SCAN+rVV10 relaxation, 4 runs (5 atoms): from 8 s (72 k-points, 5 steps) to 13 s (54 k-points, 6 steps) on 4 vCPUs (Intel Xeon), summing to 40 s.", "r²SCAN+rVV10 single point with band energies, 3 runs (5 atoms, 144 k-points): from 6 s (bands at 15 k-points) to 12 s (bands at 99 k-points) on 4 vCPUs (Intel Xeon), summing to 26 s.", "Together these used 6.1 vCPU-minutes."]}}